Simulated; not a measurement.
{"formula": "Li2ScIO6", "space_group": "R3", "property": "point defect", "of": {"defect": "Li on Sc's site"}, "method": {"name": "r²SCAN supercell at one k-point, searched from several starting structures in PBEsol, corrected for its size, and set against HSE06's band edges", "program": "VASP 6.6.1, with our DFT code for the band edges and the permittivity, and pydefect 0.10.1 for the correction"}, "notes": ["Charges from +4 to −2 were calculated, in a supercell of 80 atoms whose images lie 10.2 Å apart. There, at one mean-value k-point, away from Γ, VASP relaxed 26 defect structures with PBEsol, and then, with r²SCAN, the best at each charge that the defect held. A relaxation stops, often at its first step in the second functional, once it is predicted to gain under 4 meV more in the first or 8 meV in the second, and that gain is counted. One that runs out of steps may have up to 50 meV left. The size correction (after Kumagai and Oba) uses a static permittivity of 13.2 to 19.9 by axis.", "This Li has no valence electron left to give once the defect's charge is −2, so at 0 the further holes are on the host's atoms. Only the nearest neighbours are listed, so longer bonds may be left out.", "The remaining notes are on the crystal's structure and ground state.", "The gap in r²SCAN is typically 20 to 30% too narrow, by our tests."], "caution": "Some of these results are doubtful; see the notes after them.", "values": {"stable_charges": null, "transition_levels": null, "formation_energy_with_fermi_level_at_valence_band_top_eV": null, "formation_energy_with_fermi_level_in_mid_gap_eV": null}, "structure": {"cell": {"a": 5.124, "c": 13.735}, "sites": [["Li", "3a", 0, 0, 0], ["Li", "3a", 0, 0, 0.4889], ["Sc", "3a", 0, 0, 0.2123], ["I", "3a", 0, 0, 0.706], ["O", "9b", 0.0116, 0.3794, 0.4465], ["O", "9b", 0.0502, 0.6836, 0.2892]], "relaxed_in": "r²SCAN", "starting_structure": "a calculated one from the Alexandria database"}, "ground_state": {"method": "r²SCAN", "program": "our DFT code", "energy_above_hull_meV_per_atom": 0, "magnetic_order": "none"}, "notes_on_the_results": {"notes": ["The band edges are HSE06's, by our DFT code, 4.7 eV apart. Aligned by the mean electrostatic potential, HSE06's valence-band top lies 0.84 eV below r²SCAN's, and its conduction-band bottom 0.44 eV above r²SCAN's, whose gap is 3.39 eV with the supercell's settings. These values leave out spin–orbit coupling, which hardly changes the ground state's gap. Unless it is said below, a deep level stays put while those edges move, so its depth changes by that edge's shift.", "The defect's levels aren't settled, since at a charge of −2 a run didn't finish or didn't settle.", "The study goes on without counting those runs of the defect, so none of the numbers below is settled. As the Fermi level rises through the gap, the defect's charge goes from 0 to −1, then −2. (0/−1) isn't settled: it comes out 0.21 eV above the valence-band top and 4.45 eV below the conduction-band bottom, but would move towards the trapped hole's level by as much as that one is too deep. The crossing (0/−2) doesn't depend on that, and lies 1.00 eV above the valence-band top. (−1/−2) lies 1.78 eV above the valence-band top and 2.88 eV below the conduction-band bottom: its hole traps itself on a single O (one with 1 I and 3 Li neighbours). That comes from the closed shell's own orbital, counted from the band edge, which avoids the self-interaction that spreads such a carrier. This level moves with that edge, so HSE06's shift is no part of its depth.", "At a charge of −2, it has 6 O at 2.01 to 2.28 Å, where Sc had 6 O at 2.06 to 2.15 Å. At a charge of 0, it has 6 O at 1.96 to 2.33 Å, where Sc had 6 O at 2.06 to 2.15 Å, and one O atom has moved 0.9 Å off its site, and two O have formed a bond of 1.56 Å. At a charge of −1 the defect has the trapped hole. 77% of its orbital is on one O, with 10% on another O nearby. The first O's bond to I, of 1.83 Å, lengthens by 0.11 Å, and its 3 bonds to Li, of 1.93 to 2.17 Å, lengthen by between 0.08 and 0.35 Å.", "Formation energy, not settled: 1.30 eV with the Fermi level in mid-gap (3.97 eV at the valence-band top and −3.36 eV at the conduction-band bottom), with chemical potentials, counted from the elements at 0 K, of −3.62 eV for Li and −9.38 eV for Sc, in equilibrium with I₂ gas at 1000 K and 1 bar, solid Sc₂O₃ from the Materials Project and solid Li₅IO₆ (structure by analogy). By these energies the crystal can't form from I₂ and O₂ at 1000 K and 1 bar (−1.06 eV for I and −1.10 eV for O), so the growth that needs the least of those gases is taken, whether or not it is the best. Where the energy is below zero, the defect would form until it had moved the Fermi level.", "At a charge of −1 the defect can capture an electron from the conduction-band bottom, which frees 2.88 eV. Its luminescence isn't settled, since its levels aren't, so these numbers are only for information. The atoms then move, by 1.9 amu^½ Å in mass-weighted distance, and give 1.40 eV to phonons, so the emission peaks at 1.48 eV. Of that relaxation, 0.40 eV is the correction for the cell's size, mostly for the ions' polarisation beyond it. The motion and its forces are only those within the cell. By the forces that set off that motion, the phonons' mean energy is 67 meV, and so the Huang–Rhys factor is 21. That makes the band 0.72 eV wide at half its height in the cold, and 0.78 eV at 300 K. The two states' parabolas cross 0.39 eV up, which is the classical barrier to capture without light. Any error in HSE06's gap passes into these energies.", "At a charge of +2 and −2 at least one starting structure didn't settle, or rearranged the whole cell, and is left out. At a charge of +2, r²SCAN's own state would be stable. It is left out, since this method can't put a further hole's energy on the same footing as the trapped first one's, so the defect may well turn positive.", "These further numbers aren't settled. States at a charge of +3 and +2 aren't counted, since this method can't put a further, loosely held hole on the same footing as the trapped first one. If they are counted, then by r²SCAN's own states, at +3, +2, +1, 0, −1 and −2, without the trapped one, (+3/+2) lies 0.06 eV above the valence-band top, and (+2/0) lies 0.72 eV above the valence-band top. A carrier in a wide orbital is counted from its band edge there, and moves with it from r²SCAN to HSE06. The energy of so spread a hole depends on the cell. At its one k-point, the perfect crystal's highest filled level lies 0.04 eV below the valence-band top."], "on_the_method": {"known_error": "This sort of defect wasn't checked systematically, but donors' levels deeper than 0.1 eV were 0.4 eV from measured ones on average, and anion vacancies' 0.6 eV; formation energies were 0.5 eV off for Schottky and Frenkel pairs, nearly all in halides, and a like calculation of neutral oxygen vacancies was 0.8 eV off."}}, "run_times": {"this_property": ["Our DFT code, r²SCAN single point (10 atoms, 98 k-points): 10 s on 4 vCPUs (Intel Xeon).", "Our DFT code, HSE06 single point with band energies (10 atoms, 4×4×4 k-mesh, bands at 1 k-point): 15 s on 16 vCPUs (Intel Xeon).", "Our DFT code, r²SCAN single point with band energies (10 atoms, 6×6×6 k-mesh, bands at 4 k-points): 16 s on 4 vCPUs (Intel Xeon).", "Our DFT code, r²SCAN DFPT Γ-point phonons, permittivity and Born charges with their ground state (10 atoms, 98 k-points, further k-points of its own for the field's response): 22 s on 16 vCPUs (Intel Xeon).", "pydefect, finite-size charge corrections, 32 runs: 1 to 5 s each on 4 vCPUs, summing to 71 s.", "Its runs, timed or not, include those on the perfect crystal, and any on an element, but not those behind its hull of competing phases."]}}